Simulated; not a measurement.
{"formula": "Tl2FeF6", "space_group": "P-1", "property": "magnetic ground state among collinear orders", "method": {"name": "r²SCAN+U (U = 2.5 eV on Fe)", "program": "dft", "known_error": "On oxides and halides with a U in our tests, it told rightly whether a magnet has a net moment or is an antiferromagnet in 158 of 184, missed measured ordered moments by 0.3 μB on average, and gave an order to 10 of 11 that really have none. Its competing phases and elements may have used any of our builds. Put on one zero, their energies agreed within 0.13 meV per atom in nine of ten, but about one magnetic run in fifty ended in another state."}, "notes": ["The moments are spins alone, and a site's is that within a sphere whose radius is about 0.4 of its atom's shortest bond.", "A label such as Tl1 counts that element's sites, in the structure's order.", "The values with spin–orbit coupling rest on a further run, with no atom moved and the spins started along c. All the others leave it out.", "The polarisation is averaged over about 0.1 eV.", "Moments that are too large can reverse the polarisation's sign, as they do in iron."], "caution": "Some of these results are doubtful; see the notes after them.", "values": {"magnetic_order": "ferromagnetic", "kind_of_order_is_decided_in_this_method": false, "net_moment_μB_per_formula_unit": 4.11, "magnetisation_T": 0.34, "site_moments_μB": {"Tl1": -0.12, "Tl2": -0.11, "Fe": 4.04, "F5": 0.05, "F6": 0.05, "F4": 0.03, "F3": 0.04, "F1": 0.03}, "with_spin_orbit": {"sizes_of_spin_moments_μB": {"Fe": 4.04}, "net_spin_moment_μB_per_formula_unit": 4.1}, "without_it_on_the_same_k_points": {"sizes_of_spin_moments_μB": {"Fe": 4.04}, "net_spin_moment_μB_per_formula_unit": 4.1}}, "structure": {"cell": {"a": 5.025, "b": 6.683, "c": 8.783, "alpha": 83.3, "beta": 88.25, "gamma": 73.84}, "sites": [["Tl", "2i", 0.1061, 0.2567, 0.3873], ["Tl", "2i", 0.2133, 0.7516, 0.892], ["Fe", "2i", 0.4551, 0.7536, 0.2594], ["F", "2i", 0.1154, 0.8661, 0.1403], ["F", "2i", 0.2024, 0.357, 0.6225], ["F", "2i", 0.2606, 0.8493, 0.4435], ["F", "2i", 0.3779, 0.3308, 0.9367], ["F", "2i", 0.4011, 0.4775, 0.2928], ["F", "2i", 0.4829, 0.9713, 0.7734]], "relaxed_in": "r²SCAN+U (U = 2.5 eV on Fe)", "starting_structure": "a calculated one from the Open Quantum Materials Database"}, "ground_state": {"method": "r²SCAN+U", "program": "dft", "energy_above_hull_meV_per_atom": 105}, "notes_on_the_results": {"notes": ["By their coarse meshes of k-points, the list's energies can be several meV off.", "The runs in the list of orders had another structure, spin state or filling of the orbitals than the ground state, so their energies don't measure the coupling of its spins.", "The crystal's relaxation began in space group Fm-3m with 9 atoms in the primitive cell, and didn't keep that symmetry.", "The magnetic order is undecided, since the lowest states are too close to rank with confidence. One of them has opposed spins and no net moment, and the values are for another.", "This is the lowest state found from 14 collinear starts. The list's distances and energies, per Fe, are from rougher runs with fewer k-points, on one structure from earlier in the search, far from the final one. With the two compared states relaxed and with the full k-points, the best other state lies 2.2 meV per Fe higher. The list leaves out further states, from +74 up.", "Parallel spins gain 245 meV per Fe by a distortion that changes the crystal's symmetry, to which an opposed order led, and the comparison allows for that.", "The electrons with a U may settle in several states, and this is the lowest that a search found in this cell.", "The ground state's Fermi level lies about 0.8 eV above a gap of about 0.5 eV, with 2 electrons between them for every 18 atoms, and about 0.7 eV below a gap of about 1.1 eV, with 2 holes between them for every 18 atoms. It isn't a half-metal: the majority spin has a gap of 1.20 eV, but the Fermi level lies 0.08 eV above it.", "The crystal comes out as a metal with its U, which suits insulators: a U favours moments, and an order of charges or orbitals that would open a gap can be missed."]}}